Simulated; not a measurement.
{"material": "amorphous SiO₂/largely crystalline HfO₂ with an oxide layer of Y, at 3.6×10¹⁴ cations/cm²", "family": "thinner and thicker dipole layers between amorphous silica and largely crystalline hafnia", "design": {"dopant": "Y", "codopant": null, "share": 50, "cations": 4}, "added_cations_1e14_per_cm2": {"Y": 3.63}, "method": "Learned potentials made this structure. NEP89 quenched the two films, and PET-MAD relaxed them, and then, with every mass set to 25 u, melted the middle of the stack at 5000 K, held it at 3200 K for 4.5 ps, cooled it to 1400 K in 9 ps and then to 100 K, and relaxed it. r²SCAN at 500 eV (PAW, Γ point, dipole correction) then relaxed it for up to 12 steps, towards 0.12 eV/Å. Atoms tagged 0 stayed where the potentials put them, and those tagged 2 moved as one body. The undoped stacks' and crystalline oxides' values were calculated beforehand in the DFT code, with the same PAW files. A threshold shift is the vacuum step of a blank, which is the same stack with a layer of HfO₂, less this stack's. The blank's layer has as many cations as this one. What HSE06 adds to the blank is taken from a blank with eight. No cell was tested for whether bonds still join the silica to the hafnia.", "check_against_measurements": "At this dose the method failed its check. With La, Al and Y, mean shifts from the blank were 0.165 V off, where predicting no shift gives 0.166, though the three came out in the measured order. From the stack with no layer, which wasn't the check's zero, they were 0.05 V off. The measured values were interpolated or scaled from other doses, and the other elements and quantities are unchecked at this one. Measured with Y alone, in other stacks: −0.14 V for 0.1 nm of its oxide, and −0.22 V for 0.7 nm (Zheng et al., IEEE Transactions on Electron Devices, 2022).", "limits": "There is no silicon channel, gate metal or fixed charge, and the layer was put at the interface by hand. The potentials have no explicit long-range electrostatics. PET-MAD's energies favour large dipoles more than r²SCAN's do, so it probably exaggerates differences between layers. The slab's free faces can set its gap. The melt's height is fixed by an assumed volume for each oxide, which the added thickness mostly repeats.", "note": "This is one small glass. Its step scatters from glass to glass by 0.6 to 1.2 V, depending on the layer, so only the mean of many is a prediction. A state's shares are as the DFT code divides it among the atoms, and another division would give other shares.", "zero_of_the_shifts": "The blank only adds HfO₂ to HfO₂, which should shift nothing, yet its vacuum step lies 0.21 ± 0.05 V from that of the stack with no layer, for an unknown cause. So the zero of these shifts is unsure by about that much, and those from the blank were mostly more negative than the measured ones. This layer's mean shift is negative from the blank and positive from the stack with no layer, so the calculation doesn't show which way it moves a threshold.", "threshold_shift_of_all_cells_V": {"mean": -0.165, "standard_error": 0.071, "cells": 128, "mean_from_the_stack_with_no_layer": 0.048}, "r2SCAN": {"vacuum_step_hafnia_less_silica_eV": -1.001, "slab_gap_eV": 4.359, "highest_filled_state_shares": {"O": 0.93, "Si": 0.01, "Hf": 0.05, "Y": 0.01}, "lowest_empty_state_shares": {"O": 0.58, "Si": 0.12, "Hf": 0.22, "Y": 0.09}, "threshold_shift_V": -0.598, "largest_force_left_eV_per_angstrom": 0.763, "dopants": {"Y": {"effective_coordination_number": 5.21, "oxygen_bond_angstrom": 2.278, "share_of_its_oxygens_on_Si": 0.32, "share_of_its_oxygens_on_Hf": 0.79}}, "Si_O_Si_bridges": 45, "oxygens_on_one_Si": 6, "O_O_bonds": 0}, "structure_from_the_learned_potentials": {"cell_angstrom": [10.5, 10.5, 28.0], "elements": "O O Si O O Si O Si Si O O O Si O O O O O O O O O O Si O O O O O Si Si O Si Si O O O O Si O O O O Si Si O Si Si Si O O Si Si O Si O O O Si O O O Si O Si O O Si O O O Si O O Hf O O O Hf O Hf O O O O O O Hf O O Hf O O O O O Hf O Hf O Hf O Hf O Hf Hf O Hf Hf Hf O Hf O O Hf O O Hf O Hf O Hf O O O O O O O O Hf Hf O Hf O O O O Hf O Hf O O O O O Y O O Y Y O O Y", "tags": "1011100100000111101111000110011001011110001000101000001011010010000110101212212112111221121111211222112222122221212121221122122111121112222112121111111111", "positions_angstrom": [[6.901, 7.267, 11.356], [4.267, 9.809, 8.81], [2.45, 2.28, 11.562], [10.147, 3.309, 14.078], [1.386, 3.562, 11.559], [1.011, 0.326, 6.763], [6.202, 9.382, 6.89], [7.851, 0.316, 12.113], [4.406, 6.244, 7.232], [1.91, 1.123, 5.661], [3.037, 5.492, 7.622], [6.726, 3.792, 5.202], [10.164, 8.204, 6.65], [0.942, 6.212, 10.175], [9.105, 1.143, 12.75], [1.949, 1.048, 12.52], [8.772, 3.421, 11.582], [7.624, 4.59, 7.62], [2.527, 9.657, 10.731], [7.169, 6.36, 13.953], [4.349, 0.39, 12.456], [2.851, 1.564, 10.099], [8.337, 10.475, 7.88], [10.288, 6.881, 9.192], [7.386, 8.302, 8.929], [1.636, 3.887, 9.214], [8.236, 9.585, 11.137], [5.408, 3.419, 7.484], [9.9, 5.67, 8.186], [2.948, 10.16, 12.262], [6.239, 6.655, 12.694], [10.489, 1.35, 7.468], [3.357, 1.663, 6.188], [1.692, 4.821, 10.494], [8.288, 2.269, 6.548], [3.117, 5.963, 13.32], [3.224, 5.249, 10.832], [4.943, 3.801, 15.189], [7.904, 8.141, 10.459], [9.252, 4.658, 5.698], [2.946, 2.609, 7.469], [0.332, 9.541, 6.037], [5.062, 7.722, 13.061], [2.288, 4.052, 7.797], [7.985, 3.82, 6.23], [8.599, 2.178, 9.184], [7.79, 2.746, 10.476], [4.647, 9.438, 7.269], [2.858, 0.003, 9.376], [0.233, 6.815, 6.015], [1.908, 10.267, 7.987], [6.268, 4.406, 8.473], [8.918, 1.454, 7.787], [4.84, 5.424, 5.866], [3.6, 7.537, 13.737], [10.433, 8.205, 8.264], [5.46, 5.228, 12.312], [6.622, 3.762, 9.914], [7.622, 9.087, 7.544], [9.243, 7.262, 10.349], [4.16, 0.255, 6.416], [5.475, 5.844, 8.44], [8.948, 2.763, 13.131], [4.175, 7.852, 7.022], [10.364, 5.351, 6.654], [8.543, 8.26, 6.491], [1.026, 4.237, 6.796], [3.881, 4.932, 12.272], [3.688, 3.225, 12.419], [4.233, 2.712, 5.272], [7.03, 1.491, 11.252], [5.255, 3.833, 5.887], [7.452, 3.046, 13.789], [6.666, 0.703, 22.738], [6.905, 2.532, 18.673], [6.67, 4.202, 22.748], [1.415, 0.7, 22.738], [8.098, 0.828, 15.482], [2.711, 9.443, 22.369], [5.615, 9.395, 17.066], [6.755, 5.972, 18.69], [9.436, 2.45, 20.979], [5.509, 0.541, 19.103], [5.324, 5.92, 17.098], [2.863, 2.306, 16.757], [9.108, 7.702, 22.79], [6.714, 5.949, 20.786], [4.226, 4.105, 17.184], [5.55, 4.281, 19.082], [6.711, 9.452, 20.781], [1.665, 5.753, 18.553], [0.336, 0.722, 19.041], [0.208, 9.307, 17.15], [5.527, 7.717, 19.055], [6.716, 2.459, 20.784], [8.084, 7.69, 19.003], [9.367, 4.313, 17.681], [1.463, 5.946, 20.786], [2.713, 2.446, 22.372], [6.667, 7.704, 22.739], [6.931, 9.437, 18.679], [8.08, 4.283, 19.174], [7.963, 9.449, 22.364], [4.183, 9.445, 20.979], [0.049, 0.7, 21.264], [7.964, 2.448, 22.368], [7.95, 3.118, 16.923], [7.964, 5.949, 22.371], [2.712, 5.944, 22.374], [0.048, 7.699, 21.265], [3.856, 7.696, 22.796], [4.28, 0.687, 17.369], [3.861, 4.195, 22.798], [7.979, 0.738, 18.596], [5.297, 7.697, 21.268], [2.87, 4.091, 18.854], [4.186, 5.947, 20.985], [6.824, 10.0, 15.305], [1.415, 7.696, 22.741], [0.052, 4.2, 21.269], [0.095, 5.947, 17.202], [1.617, 9.465, 18.614], [9.108, 0.697, 22.789], [9.435, 9.45, 20.973], [3.758, 7.572, 15.323], [3.856, 0.691, 22.791], [1.466, 2.456, 20.785], [2.708, 8.806, 13.178], [0.309, 4.167, 19.16], [3.052, 9.524, 17.146], [4.248, 7.81, 17.213], [5.302, 4.199, 21.272], [2.768, 7.433, 18.503], [1.671, 2.396, 18.649], [2.834, 0.769, 18.877], [4.188, 2.449, 20.985], [1.462, 9.447, 20.782], [9.111, 4.198, 22.792], [5.297, 0.697, 21.266], [0.313, 7.703, 19.142], [9.476, 7.67, 17.568], [1.419, 4.199, 22.746], [5.365, 2.429, 17.435], [9.436, 5.949, 20.982], [5.185, 0.681, 15.376], [2.446, 5.031, 16.586], [6.933, 4.639, 15.262], [6.889, 10.305, 13.303], [0.243, 2.739, 17.022], [9.491, 0.706, 17.061], [5.403, 1.941, 13.614], [8.091, 5.902, 17.044], [8.092, 9.062, 16.824], [1.486, 3.49, 15.359]]}, "structure_after_r2SCAN": {"cell_angstrom": [10.5, 10.5, 28.0], "elements": "O O Si O O Si O Si Si O O O Si O O O O O O O O O O Si O O O O O Si Si O Si Si O O O O Si O O O O Si Si O Si Si Si O O Si Si O Si O O O Si O O O Si O Si O O Si O O O Si O O Hf O O O Hf O Hf O O O O O O Hf O O Hf O O O O O Hf O Hf O Hf O Hf O Hf Hf O Hf Hf Hf O Hf O O Hf O O Hf O Hf O Hf O O O O O O O O Hf Hf O Hf O O O O Hf O Hf O O O O O Y O O Y Y O O Y", "tags": "1011100100000111101111000110011001011110001000101000001011010010000110101212212112111221121111211222112222122221212121221122122111121112222112121111111111", "positions_angstrom": [[6.826, 7.235, 11.238], [4.267, 9.809, 8.81], [2.432, 2.217, 11.499], [9.703, 3.181, 14.097], [1.391, 3.558, 11.538], [1.011, 0.326, 6.763], [6.202, 9.382, 6.89], [7.608, 0.102, 12.001], [4.406, 6.244, 7.232], [1.91, 1.123, 5.661], [3.037, 5.492, 7.622], [6.726, 3.792, 5.202], [10.164, 8.204, 6.65], [0.98, 6.22, 10.151], [8.662, 0.999, 12.899], [1.719, 1.059, 12.466], [8.524, 3.267, 11.624], [7.624, 4.59, 7.62], [2.32, 9.612, 10.643], [6.494, 7.032, 13.9], [4.053, 0.328, 12.304], [2.794, 1.512, 10.042], [8.337, 10.475, 7.88], [10.288, 6.881, 9.192], [7.386, 8.302, 8.929], [1.547, 3.857, 9.172], [8.38, 9.472, 11.109], [5.408, 3.419, 7.484], [9.9, 5.67, 8.186], [2.653, 10.097, 12.193], [5.838, 6.879, 12.419], [10.489, 1.35, 7.468], [3.357, 1.663, 6.188], [1.691, 4.794, 10.437], [8.288, 2.269, 6.548], [2.759, 5.788, 12.938], [3.297, 5.089, 10.607], [4.45, 3.313, 14.807], [7.916, 8.083, 10.421], [9.252, 4.658, 5.698], [2.946, 2.609, 7.469], [0.332, 9.541, 6.037], [4.431, 7.69, 12.279], [2.288, 4.052, 7.797], [7.985, 3.82, 6.23], [8.599, 2.178, 9.184], [7.656, 2.607, 10.426], [4.647, 9.438, 7.269], [2.831, -0.033, 9.357], [0.233, 6.815, 6.015], [1.908, 10.267, 7.987], [6.268, 4.406, 8.473], [8.918, 1.454, 7.787], [4.84, 5.424, 5.866], [3.195, 7.375, 13.329], [10.433, 8.205, 8.264], [5.318, 5.272, 12.402], [6.548, 3.699, 9.895], [7.622, 9.087, 7.544], [9.197, 7.125, 10.337], [4.16, 0.255, 6.416], [5.475, 5.844, 8.44], [8.526, 2.634, 13.159], [4.175, 7.852, 7.022], [10.364, 5.351, 6.654], [8.543, 8.26, 6.491], [1.026, 4.237, 6.796], [3.774, 4.768, 12.11], [3.695, 3.102, 12.238], [4.233, 2.712, 5.272], [6.92, 1.266, 11.028], [5.255, 3.833, 5.887], [7.043, 2.98, 13.766], [6.16, -0.12, 22.202], [6.507, 1.637, 18.161], [6.163, 3.379, 22.212], [0.909, -0.123, 22.202], [7.257, 0.063, 15.156], [2.204, 8.62, 21.833], [5.195, 8.592, 16.673], [6.364, 5.151, 18.172], [8.93, 1.627, 20.442], [5.075, -0.193, 18.582], [4.933, 5.201, 16.591], [2.551, 1.589, 16.31], [8.602, 6.879, 22.254], [6.208, 5.126, 20.25], [3.83, 3.301, 16.826], [5.072, 3.451, 18.537], [6.205, 8.629, 20.244], [1.175, 4.962, 18.039], [-0.143, -0.094, 18.495], [-0.204, 8.465, 16.583], [5.048, 6.897, 18.572], [6.209, 1.636, 20.248], [7.633, 6.825, 18.434], [8.944, 3.46, 17.01], [0.957, 5.123, 20.25], [2.207, 1.623, 21.836], [6.161, 6.88, 22.203], [6.53, 8.613, 18.2], [7.606, 3.519, 18.521], [7.456, 8.626, 21.828], [3.677, 8.622, 20.442], [-0.457, -0.123, 20.728], [7.457, 1.625, 21.832], [7.791, 1.952, 16.643], [7.457, 5.126, 21.835], [2.206, 5.121, 21.837], [-0.458, 6.876, 20.729], [3.35, 6.873, 22.26], [3.845, -0.106, 16.876], [3.355, 3.372, 22.262], [7.577, -0.165, 18.205], [4.791, 6.874, 20.732], [2.372, 3.298, 18.393], [3.679, 5.124, 20.449], [6.245, 9.006, 14.829], [0.908, 6.873, 22.205], [-0.454, 3.377, 20.732], [-0.332, 5.163, 16.628], [1.131, 8.675, 18.088], [8.601, -0.126, 22.253], [8.928, 8.627, 20.437], [3.77, 7.129, 14.797], [3.349, -0.132, 22.255], [0.959, 1.633, 20.249], [2.281, 8.734, 13.088], [-0.217, 3.361, 18.584], [2.625, 8.706, 16.681], [3.819, 7.039, 16.821], [4.796, 3.376, 20.736], [2.296, 6.634, 18.042], [1.195, 1.582, 18.128], [2.358, -0.035, 18.352], [3.682, 1.626, 20.449], [0.955, 8.624, 20.246], [8.605, 3.374, 22.256], [4.791, -0.126, 20.73], [-0.176, 6.892, 18.606], [9.071, 6.869, 17.002], [0.912, 3.376, 22.21], [5.073, 1.617, 16.764], [8.929, 5.126, 20.446], [4.553, -0.315, 14.926], [2.109, 4.352, 16.152], [6.078, 4.771, 14.718], [6.49, 9.863, 12.872], [-0.053, 1.924, 16.451], [8.949, -0.118, 16.505], [5.262, 1.374, 13.837], [7.613, 5.069, 16.384], [7.673, 8.273, 16.321], [1.226, 2.816, 14.881]]}, "run_times": ["melt and quench of 2 cells with the learned potential PET-MAD, 64 runs (154 atoms): 2,004 to 4,438 s each on 4 vCPUs (AMD EPYC, Intel Xeon).", "r²SCAN relaxation, 128 runs (154 atoms): 98 to 738 s each on 16 vCPUs (AMD EPYC, Intel Xeon).", "HSE06 single point, 4 runs (154 atoms): 364 to 607 s each on 16 vCPUs (AMD EPYC)."]}